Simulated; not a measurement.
{"formula": "Cs2PdSe8", "space_group": "I4_1/acd", "property": "band gap", "method": {"name": "HSE06, without phonons or spin–orbit coupling, but for the values that name the coupling", "program": "dft", "known_error": "In our tests on nine compounds of Pd, Pt or Ir without moments, none an oxide, fluoride or chloride, HSE06 missed the measured gap by 0.3 eV on average, either way."}, "notes": ["HSE06's band edges were sought on its k-mesh, at points where the ground state's bands lie at or near their edges, and where its own levels pointed to a narrower gap. So a place that symmetry doesn't fix is usually taken from those bands, and is only rough.", "Coordinates of k are in the reciprocal axes of the conventional cell."], "structure": {"origin_choice": 2, "cell": {"a": 15.015, "c": 12.819}, "sites": [["Cs", "16f", 0.1164, 0.3664, 0.125], ["Pd", "8a", 0, 0.25, 0.375], ["Se", "32g", 0.0295, 0.0902, 0.8856], ["Se", "32g", 0.0953, 0.0031, 0.343]], "relaxed_in": "r²SCAN+rVV10", "starting_structure": "a calculated one from the Materials Project"}, "values": {"band_gap_eV": 2.05, "gap_type": "direct", "valence_top_at": "near k = (1, 0, 0.07)", "conduction_bottom_at": "near k = (1, 0, 0.07)", "least_direct_gap_eV": 2.05, "band_gap_with_spin_orbit_eV": 2.05}, "ground_state": {"method": "r²SCAN+rVV10", "program": "dft", "energy_above_hull_meV_per_atom": 0, "band_gap_eV": 1.37, "magnetic_order": "none"}, "notes_on_the_results": {"notes": ["Spin–orbit coupling doesn't change the gap in r²SCAN on this structure, and so is taken not to change HSE06's."]}, "run_times": {"this_property": ["HSE06 single point with band energies (44 atoms, 4 k-points, bands at 1 k-point): 64 s on 32 vCPUs (AMD EPYC).", "r²SCAN single point (44 atoms, 2×2×2 k-mesh): 28 s on 4 vCPUs (AMD EPYC).", "r²SCAN single point (44 atoms, 3×3×3 k-mesh): 36 s on 16 vCPUs (Intel Xeon).", "r²SCAN single point with band energies, 3 runs (44 atoms, 2×2×2 k-mesh): from 25 s (bands at 11 k-points) to 1.8 min (bands at 20 k-points) on 16 vCPUs, summing to 3.0 min.", "r²SCAN+SOC single point with band energies (44 atoms, 2×2×2 k-mesh, with a search for the band edges over many further k-points): 4.3 min on 16 vCPUs (Intel Xeon).", "Together these used 2.7 vCPU-hours.", "Of these, the runs added for a study of the band edges with spin–orbit coupling (methods run: r²SCAN, r²SCAN+SOC) used 2.1 vCPU-hours.", "A calculation may also rest on runs that weren't added for it."]}}